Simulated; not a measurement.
{"formula": "Mg30ZnSnO32", "space_group": "P4/mmm", "property": "electric field gradients and quadrupole couplings", "method": {"name": "r²SCAN", "program": "dft", "known_error": "In our tests on 74 crystals, 83 quadrupole couplings of various elements lay typically 10% from the measured ones, and within 25% four times in five, though small ones can be far off."}, "notes": ["The gradients are for atoms at rest. Vzz is the tensor's principal value of largest size. A coupling is the size of eQVzz/h, for the isotope's tabulated quadrupole moment Q (Stone, IAEA, INDC(NDS)-0833, 2021). A site's number counts its element's sites in the structure's order.", "Spin–orbit coupling is left out, which can move the gradients at and beside Sn. In our tests it moved some heavy elements' by next to nothing, and Bi's in Bi₂Se₃ by over half.", "The remaining notes are on the crystal's structure and ground state.", "The gap in r²SCAN is typically 20 to 30% too narrow, by our tests."], "caution": "Some of these results are doubtful; see the notes after them.", "values": {"sites": {"Mg1": {"Vzz_1e21_V_per_m2": 0.035, "asymmetry": 0.0, "isotope": "25Mg", "quadrupole_coupling_size_MHz": 0.168, "highest_NQR_line_MHz": 0.05}, "Mg2": {"Vzz_1e21_V_per_m2": 0.36, "asymmetry": 0.0, "isotope": "25Mg", "quadrupole_coupling_size_MHz": 1.72, "highest_NQR_line_MHz": 0.515}, "Mg3": {"Vzz_1e21_V_per_m2": -2.63, "asymmetry": 0.1, "isotope": "25Mg", "quadrupole_coupling_size_MHz": 12.7, "highest_NQR_line_MHz": 3.79}, "Mg4": {"Vzz_1e21_V_per_m2": -0.79, "asymmetry": 0.95, "isotope": "25Mg", "quadrupole_coupling_size_MHz": 3.79, "highest_NQR_line_MHz": 1.01}, "Mg5": {"Vzz_1e21_V_per_m2": 0.126, "asymmetry": 0.43, "isotope": "25Mg", "quadrupole_coupling_size_MHz": 0.607, "highest_NQR_line_MHz": 0.176}, "Mg6": {"Vzz_1e21_V_per_m2": 0.32, "asymmetry": 0.22, "isotope": "25Mg", "quadrupole_coupling_size_MHz": 1.54, "highest_NQR_line_MHz": 0.457}, "Mg7": {"Vzz_1e21_V_per_m2": -0.146, "asymmetry": 0.96, "isotope": "25Mg", "quadrupole_coupling_size_MHz": 0.705, "highest_NQR_line_MHz": 0.188}, "Mg8": {"Vzz_1e21_V_per_m2": 0.26, "asymmetry": 0.56, "isotope": "25Mg", "quadrupole_coupling_size_MHz": 1.27, "highest_NQR_line_MHz": 0.36}, "Zn": {"Vzz_1e21_V_per_m2": -8.42, "asymmetry": 0.0, "Vzz_axis": "along c (towards a neighbouring O)", "isotope": "67Zn", "quadrupole_coupling_size_MHz": 24.8, "highest_NQR_line_MHz": 7.45}, "Sn": {"Vzz_1e21_V_per_m2": 1.04, "asymmetry": 0.0}, "O1": {"Vzz_1e21_V_per_m2": -0.3, "asymmetry": 0.0, "isotope": "17O", "quadrupole_coupling_size_MHz": 0.187, "highest_NQR_line_MHz": 0.056}, "O2": {"Vzz_1e21_V_per_m2": 2.49, "asymmetry": 0.0, "isotope": "17O", "quadrupole_coupling_size_MHz": 1.54, "highest_NQR_line_MHz": 0.462}, "O3": {"Vzz_1e21_V_per_m2": 0.73, "asymmetry": 0.13, "isotope": "17O", "quadrupole_coupling_size_MHz": 0.452, "highest_NQR_line_MHz": 0.135}, "O4": {"Vzz_1e21_V_per_m2": -0.27, "asymmetry": 0.34, "isotope": "17O", "quadrupole_coupling_size_MHz": 0.166, "highest_NQR_line_MHz": 0.049}, "O5": {"Vzz_1e21_V_per_m2": 0.55, "asymmetry": 0.26, "isotope": "17O", "quadrupole_coupling_size_MHz": 0.342, "highest_NQR_line_MHz": 0.101}, "O6": {"Vzz_1e21_V_per_m2": -0.77, "asymmetry": 0.75, "isotope": "17O", "quadrupole_coupling_size_MHz": 0.476, "highest_NQR_line_MHz": 0.131}, "O7": {"Vzz_1e21_V_per_m2": -1.13, "asymmetry": 0.0, "isotope": "17O", "quadrupole_coupling_size_MHz": 0.702, "highest_NQR_line_MHz": 0.211}, "O8": {"Vzz_1e21_V_per_m2": 0.11, "asymmetry": 0.23, "isotope": "17O", "quadrupole_coupling_size_MHz": 0.068, "highest_NQR_line_MHz": 0.02}}}, "structure": {"cell": {"a": 8.509, "c": 8.48}, "sites": [["Mg", "1a", 0, 0, 0], ["Mg", "1b", 0, 0, 0.5], ["Mg", "2e", 0, 0.5, 0.5], ["Mg", "2f", 0, 0.5, 0], ["Mg", "4j", 0.2496, 0.2496, 0], ["Mg", "4k", 0.2456, 0.2456, 0.5], ["Mg", "8s", 0.2494, 0, 0.2493], ["Mg", "8t", 0.2448, 0.5, 0.2452], ["Zn", "1c", 0.5, 0.5, 0], ["Sn", "1d", 0.5, 0.5, 0.5], ["O", "2g", 0, 0, 0.2493], ["O", "2h", 0.5, 0.5, 0.2297], ["O", "4i", 0, 0.5, 0.2476], ["O", "4l", 0.2484, 0, 0], ["O", "4m", 0.2465, 0, 0.5], ["O", "4n", 0.2413, 0.5, 0], ["O", "4o", 0.23, 0.5, 0.5], ["O", "8r", 0.2505, 0.2505, 0.2502]], "relaxed_in": "r²SCAN", "starting_structure": "a calculated one from the Materials Project"}, "ground_state": {"method": "r²SCAN", "program": "dft", "energy_above_hull_meV_per_atom": 65, "magnetic_order": "none"}, "notes_on_the_results": {"notes": ["Where the asymmetry is near 1, Vzz's sign and axis say little."]}, "run_times": {"this_property": ["r²SCAN single point with electric field gradients (64 atoms, 54 k-points): 20 s on 16 vCPUs (Intel Xeon)."]}}